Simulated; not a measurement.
{"formula": "AgCuF6", "space_group": "R-3", "property": "electric field gradients and quadrupole couplings", "method": {"name": "r²SCAN", "program": "dft", "known_error": "In our tests on 74 crystals, none a known magnet or with a U, 83 quadrupole couplings lay typically 10% from the measured ones, but small ones can be far off, and in four salts with nearly degenerate d orbitals Fe's Mössbauer splittings were mostly 1.6 to 3 times too large."}, "notes": ["The gradients are for atoms at rest. Vzz is the tensor's principal value of largest size. A coupling is the size of eQVzz/h, for the isotope's tabulated quadrupole moment Q (Stone, IAEA, INDC(NDS)-0833, 2021).", "The gradients are those of the magnetic state, whose order, uneven filling of the orbitals or slight distortion can give a site a gradient or an asymmetry that the structure's symmetry forbids. Where it makes a site's atoms differ, the largest is given. An NQR line leaves out the hyperfine field of that order, which would split it.", "The remaining notes are on the crystal's structure and ground state.", "r²SCAN can choose the wrong magnetic order, or give one to a crystal that really has none."], "caution": "The crystal's structure or ground state is in some doubt; see the notes after the results.", "values": {"sites": {"Ag": {"Vzz_1e21_V_per_m2": -0.74, "asymmetry": 0.0}, "Cu": {"Vzz_1e21_V_per_m2": -0.45, "asymmetry": 0.0, "Vzz_axis": "along c", "isotope": "63Cu", "quadrupole_coupling_size_MHz": 2.4, "highest_NQR_line_MHz": 1.2}, "F": {"Vzz_1e21_V_per_m2": 21.3, "asymmetry": 0.32}}}, "structure": {"cell": {"a": 5.025, "c": 13.686}, "sites": [["Ag", "3a", 0, 0, 0], ["Cu", "3b", 0, 0, 0.5], ["F", "18f", 0.018, 0.3738, 0.246]], "relaxed_in": "r²SCAN", "starting_structure": "a calculated one from the Open Quantum Materials Database"}, "ground_state": {"method": "r²SCAN", "program": "dft", "energy_above_hull_meV_per_atom": 1, "magnetic_order": "ferrimagnetic"}, "notes_on_the_results": {"notes": ["By Löwdin's projections, Cu's d orbitals hold 8.79 electrons, and dxy + dx²−y² − (dxz + dyz)/2 − dz² is 0.00, with z along the axis of Vzz. These counts move charge from anions to cations, so they compare only between sites with like neighbours, and to about 0.03 electron. A positive imbalance makes Vzz more positive, but uneven p orbitals, which aren't counted, often outweigh it.", "The remaining notes are on the crystal's structure and ground state.", "The crystal's relaxation began in space group P-1 with 8 atoms in the primitive cell, and ended within 0.03 Å of the higher symmetry of space group R-3.", "Without a U, the gap in r²SCAN of a compound with moments on an open d shell can be several times too narrow."]}, "run_times": {"this_property": ["r²SCAN single point with electric field gradients (8 atoms, 432 k-points, spin-polarised): 32 s on 4 vCPUs (AMD EPYC).", "r²SCAN single point (8 atoms, 432 k-points, spin-polarised): 33 s on 4 vCPUs (AMD EPYC).", "Together these used 4.3 vCPU-minutes."]}}